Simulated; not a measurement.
{"formula": "WNiRh6", "space_group": "C2/m", "property": "orbital make-up of the electronic states", "method": {"name": "r²SCAN, with Löwdin's projections of the states", "program": "our DFT code", "known_error": "In our tests on 61 crystals, our DFT code and VASP agreed within 0.05 eV on a centre and 1 point on a share nine times in ten, but another choice of orbitals often changes a share by 10 to 60% of itself, and typically moves a centre by 0.1 eV, or by 0.3 for an early metal's d and 0.7 for a metal's p."}, "notes": ["Our DFT code projects the states on free atoms' orbitals, made orthogonal by Löwdin's method, and our own script averages over energy, so counts and shares are approximate.", "A shell's centre is the mean energy of the middle 80% of its filled states, over all its element's atoms, and its marks are the means around their 10% and 90% points. Its count includes its share of the bonds, so a formally empty shell has one too.", "Energies are from the Fermi level, and states are counted down to −12 eV, or −17 for W 5d. A shell may have gaps between its marks, so its centre is a mean and needn't be a level. Weight in a distant band can pull a mark far out, and the centre too.", "Densities of states are of both spins, and are converged to about 5%, except beside narrow peaks and in dips. Those at the Fermi level are averaged over about 0.1 eV, so beside a steep edge they take in its tail.", "The rest of the states lies in shells that aren't named, such as most elements' outer s, or in no orbital, as between the atoms. Most metals' empty p shells aren't projected on, so their neighbours' counts and shares take in part of that weight.", "These states are calculated without spin–orbit coupling, which would split W 5d."], "caution": "The crystal's structure or ground state is in some doubt; see the notes after the results.", "structure": {"cell": {"a": 8.459, "b": 3.797, "c": 7.589, "beta": 116.69}, "sites": [["W", "2a", 0, 0, 0], ["Ni", "2c", 0, 0, 0.5], ["Rh", "4i", 0.2502, 0, 0.8743], ["Rh", "4i", 0.2509, 0, 0.3761], ["Rh", "4i", 0.4987, 0, 0.7509]], "relaxed_in": "r²SCAN", "starting_structure": "a calculated one from the Alexandria database"}, "values": {"filled_shells": {"W 5d": {"electrons_per_atom": 4.7, "centre_eV": -3.52, "lower_mark_eV": -5.8, "upper_mark_eV": -0.8}, "Ni 3d": {"electrons_per_atom": 8.8, "centre_eV": -1.71, "lower_mark_eV": -3.7, "upper_mark_eV": -0.4}, "Rh 4d": {"electrons_per_atom": 8.2, "centre_eV": -3.17, "lower_mark_eV": -5.5, "upper_mark_eV": -0.8}}, "states_at_the_fermi_level_per_eV_per_atom": 1.15, "mean_states_per_eV_per_atom_in_ranges_from_the_fermi_level": {"−1.5 to 0 eV": 1.34, "−0.3 to 0 eV": 1.08, "0 to 0.3 eV": 1.2, "0 to 1.5 eV": 0.83}, "shares_at_the_fermi_level_percent": {"Rh 4d": 71, "Ni 3d": 15, "W 5d": 7, "the rest": 7}, "states_at_the_fermi_level_per_eV_per_atom_of_its_element": {"W 5d": 0.64, "Ni 3d": 1.43, "Rh 4d": 1.09}}, "ground_state": {"method": "r²SCAN", "program": "our DFT code", "energy_above_hull_meV_per_atom": 62, "magnetic_order": "ferromagnetic"}, "notes_on_the_results": {"notes": ["Within 1.5 eV of the Fermi level the density of states, per eV and atom and averaged over about 0.1 eV, is highest (1.70) at −1.40 eV. Within 1.5 eV of the Fermi level it is lowest (0.46) at +1.40 eV.", "The remaining notes are on the crystal's structure and ground state.", "DFT often gives a metal weak moments that the real one lacks, so this one's may not be real."]}, "run_times": {"this_property": ["Our DFT code, r²SCAN single point with density of states (8 atoms, 11×11×11 k-mesh, 19×19×19 k-mesh for the density of states, spin-polarised): 4.6 min on 16 vCPUs (AMD EPYC)."]}}